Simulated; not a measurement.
{"formula": "Na2BiAcF8", "space_group": "Pmmm", "property": "refractive index and optical absorption", "method": {"name": "r²SCAN with spin–orbit coupling, by independent particles, with the shift that would give HSE06's gap without the coupling, and without excitons, local fields or phonons", "program": "dft", "known_error": "In our tests it missed 15 measured gaps of compounds of Tl, Pb or Bi by 0.4 eV on average, mostly too low, and eight refractive indices were 4% too high."}, "notes": ["Each transition is smeared by 0.1 eV, which limits how well an onset is placed.", "The remaining notes are on the crystal's structure and ground state.", "Without spin–orbit coupling, the gap in r²SCAN of a compound of Pb, Bi or Po can be far wider than the real one, as it is in PbTe and Bi₂Te₃.", "With spin–orbit coupling a gap in r²SCAN is usually too narrow, so it needn't be nearer the real one than the gap without."], "structure": {"cell": {"a": 4.044, "b": 5.599, "c": 8.048}, "sites": [["Na", "2q", 0, 0, 0.2356], ["Bi", "1f", 0.5, 0.5, 0], ["Ac", "1h", 0.5, 0.5, 0.5], ["F", "2m", 0, 0.2666, 0], ["F", "2n", 0, 0.2469, 0.5], ["F", "4v", 0.5, 0.2557, 0.238]], "relaxed_in": "r²SCAN", "starting_structure": "a calculated one from the Alexandria database"}, "values": {"refractive_index_at_long_wavelengths": 1.59, "electronic_permittivity": 2.51, "refractive_index_at_589_nm": 1.6, "refractive_index_at_589_nm_by_polarisation": {"along a": 1.61, "along b": 1.59, "along c": 1.61}, "birefringence_at_long_wavelengths": 0.023, "birefringence_at_589_nm": 0.025, "abbe_number": 44, "onset_of_direct_absorption_at_1_per_μm_eV": 5.92, "onset_above_band_gap_eV": 0.55, "onset_of_direct_absorption_at_10_per_μm_eV": 5.92, "direct_absorption_at_589_nm_per_μm": 0, "efficiency_of_an_ideal_solar_cell_0.5_μm_thick_by_direct_absorption_percent": 0.0}, "ground_state": {"method": "r²SCAN", "program": "dft", "energy_above_hull_meV_per_atom": 44, "magnetic_order": "none"}, "notes_on_the_results": {"notes": ["Every transition is moved up by 0.99 eV, which without the coupling would make the least direct gap 6.73 eV, as in HSE06. The coupling narrows r²SCAN's least direct gap by 0.80 eV, to 4.93 eV, which the shift makes 5.92 eV. It narrows r²SCAN's band gap by 0.81 eV, and the same change turns the 6.18 eV in HSE06 into 5.37 eV.", "All polarisations reach 1 per μm together, at 5.92 eV.", "Up to 13 eV, the mean ε₂, smoothed by 0.1 eV, has peaks of 2.8 at 6.1 eV, 1.5 at 7.4 eV, 2.4 at 8.1 eV and 1.6 at 10.2 eV.", "Without the coupling, by the same functional and shift, absorption would reach 1 per μm at 6.73 eV, which is 0.55 eV above its band gap of 6.18 eV; the spread between polarisations would be 0.57 eV; the index at 589 nm would be 1.58; the Abbe number would be 54.5; a film's efficiency would be 0.0%."]}, "run_times": {"this_property": ["r²SCAN single point (12 atoms, 48 k-points): 12 s on 4 vCPUs (Intel Xeon).", "HSE06 single point with band energies (12 atoms, 32 k-points, bands at 1 k-point): 11 s on 16 vCPUs (Intel Xeon).", "r²SCAN+SOC single point with band energies (12 atoms, 48 k-points, with a search for the band edges over many further k-points): 2.3 min on 16 vCPUs (Intel Xeon).", "r²SCAN+SOC single point with independent-particle optics (12 atoms, 108 k-points, 6,912-point k-mesh for the optics, 108 empty bands): 45 min on 32 vCPUs (Intel Xeon).", "r²SCAN single point with independent-particle optics (12 atoms, 108 k-points, 6,912-point k-mesh for the optics, 54 empty bands): 1.8 min on 16 vCPUs (AMD EPYC).", "r²SCAN single point with independent-particle optics (12 atoms, 96 k-points, 54 empty bands, k·p interpolation between the k-points): 4.5 min on 4 vCPUs (Intel Xeon).", "Together these used 25 vCPU-hours."]}}